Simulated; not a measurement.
{"formula": "Sr2LaTe3", "space_group": "P-3m1", "property": "relaxed structure and formation energy", "method": {"name": "r²SCAN+rVV10", "program": "dft"}, "notes": ["A learned potential took the relaxation's first steps, and DFT finished it. No distortion of lower symmetry was looked for, except any that an order of spins or orbitals brings, so the crystal may be unstable against one.", "The values with spin–orbit coupling rest on a further run, with no atom moved. All the others leave it out.", "The hull is built from a list of measured and predicted phases of these elements, in the same method. Most of those were relaxed by a learned potential and then loosely by DFT, which in a few left the potential's cell as it was.", "The states at the Fermi level are averaged over about 0.1 eV.", "A label such as Te1 counts that element's sites, in the structure's order.", "The formation energy is relative to fcc Sr (ferromagnetic in r²SCAN+rVV10, unlike the real metal; the moments lower that metal by about 8 meV per Sr atom), double hcp La and trigonal Te.", "Our list of phases has no other structure of this formula, so none was compared."], "values": {"formation_energy_eV_per_atom": -1.944, "energy_above_hull_meV_per_atom": 30, "cohesive_energy_eV_per_atom": 4.55, "band_gap_eV": 0.0, "states_at_fermi_level_per_eV_per_atom": 0.32, "unenhanced_sommerfeld_coefficient_mJ_per_K2_per_mol_of_atoms": 0.76, "density_g_per_cm3": 5.42, "volume_Å3_per_atom": 35.61, "magnetic_order": "none", "formation_energy_with_spin_orbit_eV_per_atom": -1.937, "band_gap_with_spin_orbit_eV": 0.0, "states_at_fermi_level_with_spin_orbit_per_eV_per_atom": 0.32, "dimensions_of_bonding": 3, "is_polar": false, "nearest_neighbours_Å": {"La–Te": 3.27, "Sr–Te": 3.3}, "neighbours": {"Sr": "6 Te (3 at 3.30 and 3 at 3.31 Å) [SrTe₆ octahedron]", "La": "6 Te at 3.27 Å [LaTe₆ octahedron]", "Te1": "6 Sr at 3.30 Å", "Te2": "3 La at 3.27 Å and 3 Sr at 3.31 Å"}, "lowest_mixture_of_other_formulas": [{"formula": "SrTe", "space_group": "Fm-3m", "share_of_atoms": 0.667, "formation_energy_eV_per_atom": -2.04, "structure_is_from": "the Materials Project"}, {"formula": "LaTe", "space_group": "Fm-3m", "share_of_atoms": 0.333, "formation_energy_eV_per_atom": -1.842, "structure_is_from": "the Materials Project"}], "energy_above_that_mixture_meV_per_atom": 30}, "structure": {"cell": {"a": 4.627, "c": 11.525}, "sites": [["Sr", "2d", "1/3", "2/3", 0.3324], ["La", "1a", 0, 0, 0], ["Te", "1b", 0, 0, 0.5], ["Te", "2d", "1/3", "2/3", 0.8367]], "relaxed_in": "r²SCAN+rVV10", "before_relaxation": {"source": "a calculated one from the Open Quantum Materials Database", "space_group": "P-3m1", "cell": {"a": 4.65, "c": 11.595}, "sites": [["Sr", "2d", "1/3", "2/3", 0.3316], ["La", "1a", 0, 0, 0], ["Te", "1b", 0, 0, 0.5], ["Te", "2d", "1/3", "2/3", 0.838]]}}, "notes_on_the_results": {"notes": ["Through its 6 Te, Sr shares edges with 9 Sr and 3 La, and corners with 3 Sr (Sr–Te–Sr 180°) and 3 La. Through its 6 Te, La shares edges with 6 Sr and 6 La, and corners with 6 Sr.", "The relaxed crystal is itself among the listed phases, one from OQMD.", "No lower state came from starting with parallel or opposed spins."], "on_the_method": {"known_error": "On compounds with a large volume per atom in our tests, it missed measured formation enthalpies by 0.06 eV per atom and volumes by 1.7% on average. Its competing phases and elements may have used any of our builds. Put on one zero, their energies agreed within 0.13 meV per atom in nine of ten, but about one magnetic run in fifty ended in another state."}}, "run_times": {"relaxation_and_ground_state": ["The learned potential PET-MAD, first guess at the structure, which DFT may not use (6 atoms): 10 s on 4 vCPUs (Intel Xeon).", "r²SCAN+rVV10 single point, 6 runs (6 atoms): from 9 s (256 k-points, light settings) to 13 s (144 k-points, spin-polarised, light settings) on 4 vCPUs (AMD EPYC), summing to 64 s.", "r²SCAN+rVV10 single point, 3 runs (12 atoms, spin-polarised, light settings): from 9 s (72 k-points) to 12 s (128 k-points) on 16 vCPUs (AMD EPYC), summing to 30 s.", "r²SCAN+rVV10 relaxation, 2 runs (6 atoms): 7 s (243 k-points, 5 steps) and 10 s (540 k-points, 3 steps) on 16 vCPUs (AMD EPYC).", "r²SCAN+rVV10 single point with band energies (6 atoms, 243 k-points, bands at 139 k-points): 8 s on 16 vCPUs (AMD EPYC).", "r²SCAN+rVV10 single point with density of states (6 atoms, 144 k-points, 1,152-point k-mesh for the density of states): 8 s on 16 vCPUs (AMD EPYC).", "r²SCAN+rVV10+SOC single point with density of states (6 atoms, 144 k-points, 1,152-point k-mesh for the density of states): 26 s on 16 vCPUs (AMD EPYC).", "Together these used 29 vCPU-minutes."]}}